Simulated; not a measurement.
{"material": "amorphous SiO₂/largely crystalline HfO₂ with an oxide layer of 50% Ga and 50% Yb", "family": "dipole layers between amorphous silica and largely crystalline hafnia", "design": {"dopant": "Ga", "codopant": "Yb", "share": 50}, "added_cations_1e14_per_cm2": {"Ga": 3.63, "Yb": 3.63}, "method": "Learned potentials made this structure. NEP89 quenched the two films, and PET-MAD relaxed them, and then, with every mass set to 25 u, melted the middle of the stack at 5000 K, held it at 3200 K for 4.5 ps, cooled it to 1400 K in 9 ps and then to 100 K, and relaxed it. r²SCAN in VASP at 420 eV (PAW, Γ point, dipole correction) then relaxed it for up to 12 steps, towards 0.12 eV/Å. Atoms tagged 0 stayed where the potentials put them, and those tagged 2 moved as one body. A threshold shift is the vacuum step of a blank, which is the same stack with a layer of HfO₂, less this stack's. The learned potential is poor for open 4f shells, so it melted Lu in place of Yb, and only the DFT relaxation tells the two apart. There Yb is trivalent, with its 4f electrons held in the core, so their levels are left out of the gap. Our DFT code has no PAW file of Eu, Gd or Yb with 4f in the core, so VASP calculated these cells. The undoped ones are our DFT code's.", "check_against_measurements": "This method missed its check: for six elements, differences between mean shifts were 0.32 V off, where 0.25 was allowed and predicting no change gives 0.44. That supports a large change's direction, and not its size. The other quantities are unchecked. No measured shift was compared for Ga. No measured shift was compared for Yb.", "limits": "There is no silicon channel, gate metal or fixed charge, and the layer was put at the interface by hand. The potentials have no explicit long-range electrostatics. PET-MAD's energies favour large dipoles more than r²SCAN's do, so it probably exaggerates differences between layers. The slab's free faces can set its gap. The melt's height is fixed by an assumed volume for each oxide, which the added thickness mostly repeats.", "note": "This is one small glass. Its step scatters from glass to glass by 0.6 to 1.2 V, depending on the layer, so only the mean of many is a prediction. A state's shares are of its weight inside VASP's PAW spheres, and another division would give other shares.", "zero_of_the_shifts": "The blank only adds HfO₂ to HfO₂, which should shift nothing, yet its vacuum step lies 0.26 ± 0.05 V from that of the stack with no layer, for an unknown cause. So the zero of these shifts is unsure by about that much, and those from the blank were mostly more negative than the measured ones.", "threshold_shift_of_all_cells_V": {"mean": 0.029, "standard_error": 0.077, "cells": 128, "mean_from_the_stack_with_no_layer": 0.294}, "r2SCAN": {"vacuum_step_hafnia_less_silica_eV": -0.704, "slab_gap_eV": 3.891, "highest_filled_state_shares": {"O": 0.9, "Si": 0.0, "Hf": 0.06, "Ga": 0.0, "Yb": 0.04}, "lowest_empty_state_shares": {"O": 0.21, "Si": 0.0, "Hf": 0.77, "Ga": 0.01, "Yb": 0.01}, "threshold_shift_V": -0.092, "largest_force_left_eV_per_angstrom": 0.248, "dopants": {"Ga": {"effective_coordination_number": 4.11, "oxygen_bond_angstrom": 1.856, "share_of_its_oxygens_on_Si": 0.43, "share_of_its_oxygens_on_Hf": 0.57}, "Yb": {"effective_coordination_number": 5.44, "oxygen_bond_angstrom": 2.209, "share_of_its_oxygens_on_Si": 0.33, "share_of_its_oxygens_on_Hf": 0.61}}, "Si_O_Si_bridges": 42, "oxygens_on_one_Si": 14, "O_O_bonds": 0}, "structure_from_the_learned_potentials": {"cell_angstrom": [10.5, 10.5, 29.0], "elements": "O Si O O Si O O O Si O O O Si Si O O Si O O Si Si Si O O O O O O O Si Si O O Si O Si Si O Si O O O O O O O Si O O Si O Si O Si O Si O O O Si O O O Si O O Si Si O O O O O O Hf O O Hf O Hf O Hf O O Hf O O O O O O Hf O O Hf Hf O O Hf O Hf O O O O O O Hf Hf Hf O Hf O Hf Hf O Hf O O O O Hf O O O Hf Hf O O Hf O O O Hf O O Hf O O O Hf O O O O O Ga Yb O O O Ga Ga O O O Yb O O Ga Yb O O Yb", "tags": "11101001111001111000000001101101110011010000100011111010011010010000101122212222121121212211212111112211211111222112112211221221122212111222122111111111111111111111", "positions_angstrom": [[3.814, 7.022, 15.81], [5.883, 10.026, 13.279], [5.998, 6.179, 9.216], [5.727, 4.44, 7.483], [5.982, 7.541, 11.44], [9.86, 3.636, 6.084], [4.069, 10.345, 7.822], [7.348, 7.882, 10.595], [0.655, 1.615, 12.021], [6.789, 3.782, 9.78], [6.2, 6.057, 12.12], [3.89, 1.062, 5.48], [5.192, 7.603, 6.268], [7.628, 1.26, 18.708], [0.81, 4.826, 10.254], [3.222, 5.745, 9.282], [1.61, 6.032, 9.459], [2.062, 2.992, 5.832], [9.553, 6.292, 6.242], [6.739, 4.906, 8.641], [4.602, 10.347, 6.277], [10.162, 10.208, 6.71], [0.714, 2.523, 8.02], [4.682, 3.587, 5.396], [3.867, 2.398, 7.738], [10.166, 0.427, 12.686], [4.628, 0.099, 12.322], [0.279, 1.008, 5.912], [8.731, 2.062, 9.172], [8.398, 8.604, 9.58], [3.622, 2.554, 6.119], [1.592, 7.267, 10.539], [4.503, 2.685, 12.061], [8.936, 9.774, 12.287], [6.201, 0.14, 6.444], [4.479, 6.776, 9.111], [1.868, 7.099, 12.148], [0.564, 1.469, 10.434], [4.22, 1.172, 8.764], [3.414, 1.104, 10.152], [7.399, 4.626, 5.508], [4.439, 8.884, 5.57], [8.222, 4.952, 7.955], [5.248, 6.187, 5.473], [5.856, 1.423, 9.174], [1.017, 6.368, 7.949], [5.783, 4.693, 5.891], [9.318, 7.638, 8.577], [3.216, 6.381, 12.683], [0.081, 4.704, 11.753], [5.758, 8.439, 12.761], [3.698, 1.281, 11.753], [6.939, 2.673, 19.559], [8.778, 4.847, 6.408], [7.455, 10.19, 12.726], [7.301, 9.563, 6.947], [8.658, 9.953, 6.168], [2.209, 1.329, 12.463], [1.684, 8.481, 12.938], [10.303, 7.266, 7.333], [7.378, 1.846, 11.355], [10.142, 0.188, 8.264], [4.367, 7.405, 7.638], [7.196, 2.2, 9.8], [7.586, 9.566, 8.55], [0.325, 8.695, 6.679], [10.347, 1.604, 9.031], [0.586, 2.57, 6.404], [0.378, 3.182, 12.401], [6.732, 8.081, 6.545], [9.21, 9.497, 10.699], [4.652, 7.709, 10.452], [8.685, 9.41, 21.59], [5.186, 6.687, 21.789], [1.687, 8.161, 23.175], [7.06, 5.337, 19.921], [3.428, 1.766, 23.599], [10.433, 0.325, 22.069], [5.179, 4.158, 21.593], [10.433, 5.574, 22.076], [1.664, 10.248, 17.862], [5.188, 8.161, 23.18], [3.377, 7.989, 19.266], [3.834, 1.88, 16.205], [6.934, 0.323, 22.076], [9.476, 9.563, 15.683], [6.932, 1.763, 23.604], [9.087, 2.086, 18.756], [10.436, 9.456, 23.542], [1.684, 6.687, 21.787], [6.533, 3.954, 13.536], [8.687, 3.999, 19.324], [1.682, 1.437, 21.783], [1.468, 2.285, 17.347], [8.68, 2.91, 23.18], [1.703, 9.26, 19.529], [3.428, 0.049, 19.916], [10.187, 5.383, 19.983], [8.947, 7.63, 15.391], [5.33, 7.967, 17.678], [1.68, 2.909, 23.176], [6.939, 9.457, 23.552], [6.052, 1.161, 14.054], [5.492, 9.606, 14.93], [3.435, 7.017, 23.599], [0.6, 4.495, 15.381], [10.072, 4.346, 17.789], [9.208, 4.18, 15.976], [0.556, 9.437, 14.341], [5.401, 3.89, 19.508], [10.432, 1.762, 23.6], [3.434, 5.574, 22.074], [8.685, 6.687, 21.788], [5.52, 0.919, 16.061], [3.042, 1.328, 18.064], [8.683, 1.44, 21.787], [0.251, 6.167, 18.243], [0.51, 7.556, 15.285], [3.438, 9.459, 23.55], [10.437, 7.014, 23.603], [0.108, 7.981, 19.226], [8.889, 9.096, 19.539], [5.191, 9.408, 21.594], [5.184, 1.436, 21.79], [3.201, 4.207, 14.496], [8.687, 8.161, 23.177], [6.933, 5.572, 22.077], [6.876, 0.175, 19.842], [9.374, 2.322, 15.701], [3.433, 0.323, 22.073], [6.923, 4.205, 23.554], [1.69, 9.408, 21.589], [3.875, 2.797, 19.132], [5.18, 2.911, 23.178], [7.121, 8.038, 19.393], [8.516, 10.345, 18.08], [5.144, 9.281, 19.302], [8.674, 4.16, 21.596], [6.938, 7.013, 23.604], [1.68, 4.158, 21.593], [6.901, 6.507, 18.027], [10.426, 4.205, 23.55], [3.429, 4.208, 23.551], [10.46, 10.398, 20.033], [4.994, 5.507, 18.322], [6.97, 7.238, 15.936], [5.325, 7.981, 15.743], [2.043, 5.997, 14.968], [0.783, 5.894, 12.66], [6.845, 1.586, 17.288], [8.634, 5.678, 14.514], [3.707, 6.788, 17.771], [7.73, 5.25, 12.941], [7.635, 4.617, 17.544], [2.042, 6.079, 17.467], [8.998, 4.906, 11.684], [4.47, 4.698, 12.957], [9.357, 8.568, 13.294], [1.2, 0.608, 15.117], [6.353, 2.357, 12.712], [1.865, 2.696, 15.318], [4.74, 10.46, 17.705], [9.051, 6.934, 17.338], [10.25, 0.852, 16.987]]}, "structure_after_r2SCAN": {"cell_angstrom": [10.5, 10.5, 29.0], "elements": "O Si O O Si O O O Si O O O Si Si O O Si O O Si Si Si O O O O O O O Si Si O O Si O Si Si O Si O O O O O O O Si O O Si O Si O Si O Si O O O Si O O O Si O O Si Si O O O O O O Hf O O Hf O Hf O Hf O O Hf O O O O O O Hf O O Hf Hf O O Hf O Hf O O O O O O Hf Hf Hf O Hf O Hf Hf O Hf O O O O Hf O O O Hf Hf O O Hf O O O Hf O O Hf O O O Hf O O O O O Ga Yb O O O Ga Ga O O O Yb O O Ga Yb O O Yb", "tags": "11101001111001111000000001101101110011010000100011111010011010010000101122212222121121212211212111112211211111222112112211221221122212111222122111111111111111111111", "positions_angstrom": [[3.849, 7.044, 15.503], [5.933, 10.093, 13.162], [5.996, 6.174, 9.22], [5.727, 4.44, 7.483], [5.99, 7.585, 11.379], [9.86, 3.636, 6.084], [4.069, 10.345, 7.822], [7.374, 7.894, 10.568], [0.685, 1.629, 12.007], [6.789, 3.769, 9.766], [6.208, 6.102, 12.047], [3.89, 1.062, 5.48], [5.192, 7.603, 6.268], [7.663, 1.332, 18.423], [0.863, 4.808, 10.219], [3.237, 5.738, 9.273], [1.627, 6.029, 9.431], [2.062, 2.992, 5.832], [9.553, 6.292, 6.242], [6.739, 4.906, 8.641], [4.602, 10.347, 6.277], [10.162, 10.208, 6.71], [0.714, 2.523, 8.02], [4.682, 3.587, 5.396], [3.867, 2.398, 7.738], [10.232, 0.412, 12.646], [4.668, 0.146, 12.206], [0.279, 1.008, 5.912], [8.733, 2.068, 9.104], [8.423, 8.617, 9.566], [3.622, 2.554, 6.119], [1.574, 7.306, 10.457], [4.554, 2.748, 11.98], [9.007, 9.77, 12.241], [6.201, 0.14, 6.444], [4.479, 6.776, 9.111], [1.906, 7.104, 12.047], [0.562, 1.474, 10.425], [4.22, 1.172, 8.764], [3.388, 1.152, 10.124], [7.399, 4.626, 5.508], [4.439, 8.884, 5.57], [8.222, 4.952, 7.955], [5.248, 6.187, 5.473], [5.856, 1.414, 9.16], [1.017, 6.368, 7.949], [5.783, 4.693, 5.891], [9.318, 7.638, 8.577], [3.275, 6.365, 12.457], [0.112, 4.71, 11.7], [5.767, 8.488, 12.69], [3.731, 1.349, 11.706], [7.024, 2.753, 19.273], [8.778, 4.847, 6.408], [7.522, 10.172, 12.658], [7.301, 9.563, 6.947], [8.658, 9.953, 6.168], [2.254, 1.41, 12.429], [1.745, 8.426, 12.938], [10.303, 7.266, 7.333], [7.453, 1.829, 11.294], [10.142, 0.188, 8.264], [4.367, 7.405, 7.638], [7.212, 2.188, 9.75], [7.586, 9.566, 8.55], [0.325, 8.695, 6.679], [10.347, 1.604, 9.031], [0.586, 2.57, 6.404], [0.385, 3.196, 12.369], [6.732, 8.081, 6.545], [9.265, 9.507, 10.652], [4.668, 7.77, 10.394], [8.727, 9.465, 21.201], [5.228, 6.742, 21.4], [1.729, 8.216, 22.786], [7.111, 5.404, 19.562], [3.47, 1.821, 23.21], [10.475, 0.38, 21.68], [5.221, 4.213, 21.204], [10.475, 5.629, 21.687], [1.73, 10.28, 17.511], [5.23, 8.216, 22.791], [3.418, 8.038, 18.934], [3.834, 1.952, 15.954], [6.976, 0.378, 21.687], [9.52, 9.638, 15.502], [6.974, 1.818, 23.215], [9.136, 2.155, 18.432], [10.478, 9.512, 23.153], [1.726, 6.742, 21.398], [6.621, 4.013, 13.472], [8.739, 4.076, 18.988], [1.725, 1.492, 21.394], [1.491, 2.345, 17.15], [8.722, 2.965, 22.791], [1.772, 9.294, 19.174], [3.449, 0.101, 19.574], [10.239, 5.46, 19.618], [8.954, 7.714, 15.224], [5.376, 8.004, 17.373], [1.722, 2.964, 22.788], [6.981, 9.512, 23.164], [6.122, 1.216, 13.897], [5.506, 9.698, 14.775], [3.478, 7.072, 23.21], [0.592, 4.538, 15.127], [10.068, 4.462, 17.45], [9.22, 4.172, 15.667], [0.64, 9.448, 14.295], [5.466, 3.929, 19.147], [10.474, 1.817, 23.211], [3.476, 5.629, 21.685], [8.727, 6.743, 21.399], [5.521, 1.007, 15.856], [3.076, 1.379, 17.792], [8.725, 1.495, 21.398], [0.272, 6.258, 17.886], [0.499, 7.562, 15.321], [3.48, 9.514, 23.162], [10.479, 7.07, 23.214], [0.22, 8.009, 18.925], [8.957, 9.068, 19.169], [5.233, 9.463, 21.205], [5.226, 1.491, 21.401], [3.198, 4.274, 14.352], [8.729, 8.216, 22.788], [6.975, 5.628, 21.688], [6.847, 0.271, 19.511], [9.516, 2.325, 15.402], [3.475, 0.378, 21.684], [6.966, 4.26, 23.165], [1.732, 9.463, 21.201], [3.962, 2.82, 18.833], [5.222, 2.966, 22.79], [7.104, 8.135, 19.118], [8.519, 10.398, 17.808], [5.217, 9.325, 18.991], [8.716, 4.215, 21.207], [6.98, 7.068, 23.216], [1.722, 4.213, 21.204], [6.928, 6.575, 17.749], [10.468, 4.26, 23.161], [3.471, 4.263, 23.162], [10.493, 10.428, 19.63], [5.029, 5.542, 18.003], [6.996, 7.267, 15.62], [5.351, 8.018, 15.442], [2.025, 6.047, 14.805], [0.821, 5.912, 12.582], [6.878, 1.695, 17.012], [8.72, 5.77, 14.331], [3.748, 6.822, 17.468], [7.763, 5.336, 12.808], [7.662, 4.691, 17.205], [2.088, 6.08, 17.181], [9.034, 4.921, 11.572], [4.525, 4.748, 12.918], [9.438, 8.535, 13.202], [1.29, 0.632, 14.934], [6.42, 2.441, 12.603], [1.85, 2.753, 15.113], [4.786, 10.508, 17.428], [8.964, 7.149, 17.244], [10.306, 0.915, 16.822]]}, "run_times": ["melt and quench of 2 cells with the learned potential PET-MAD, 64 runs (164 atoms): 2,583 to 5,877 s each on 4 vCPUs (AMD EPYC, Intel Xeon).", "r²SCAN relaxation in VASP, 128 runs (164 atoms): 961 to 6,635 s each on 16 vCPUs (AMD EPYC, Intel Xeon).", "HSE06 single point in VASP, 4 runs (164 atoms): 1,147 to 1,885 s each on 16 vCPUs (AMD EPYC, Intel Xeon)."]}